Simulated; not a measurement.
{"formula": "ReTcS4", "space_group": "P-1", "property": "one free layer's structure and bands, and the energy to peel it off the crystal", "method": {"name": "r²SCAN+rVV10, with HSE06 for the gap that is marked so", "program": "dft", "known_error": "In our tests its exfoliation energies lay within the wide scatter of measurements for three crystals and 35% under the one measurement for a fourth, the gaps of 11 monolayers were on average a fifth narrower than tunnelling spectra give on a substrate (which itself narrows them), and the ionisation energies of three dichalcogenides were within 0.15 eV of the usual values on a substrate, so that with the narrow gaps their affinities came out 0.4 to 0.6 eV too large, while wide-gap BN's ionisation energy was 1.5 eV too small. Those tests were all without HSE06."}, "notes": ["Here k is in the reciprocal vectors of the layer's cell.", "The layer's other figures leave out spin–orbit coupling.", "The shortest contact between the crystal's layers is S–S.", "The layer was relaxed with about 14 Å of vacuum between its images, keeping its symmetry, and wasn't tested for distortions or unstable vibrations. Its cell is converged to about 0.3% by its stress, with any steps made between relaxations in fixed cells.", "The space group and the ground state are the bulk crystal's, as are the sizes of the errors in the later notes, though their warnings about the method hold for the layer too."], "caution": "Some of these results are doubtful; see the notes after them.", "values": {"exfoliation_energy_meV_per_Å2": 21.4, "exfoliation_energy_meV_per_atom": 64, "layer_band_gap_eV": 1.39, "layer_gap_is_direct": null, "layer_least_direct_gap_eV": 1.44, "layer_least_direct_gap_at": "Γ", "layer_band_gap_hse06_eV": 1.91, "layer_band_gap_with_spin_orbit_eV": 1.35, "layer_ionisation_energy_eV": 6.16, "layer_electron_affinity_eV": 4.76, "layer_magnetic_order": "none", "layer_thickness_between_outermost_nuclei_Å": 3.46, "layer_strain_when_freed_percent": 0.0, "layer_spacing_in_the_crystal_Å": 6.11, "shortest_contact_between_layers_Å": 3.5}, "structure": {"free_layer": {"layer_group_in_its_standard_setting": "p-1", "cell": {"a": 6.366, "b": 6.46, "gamma": 118.9}, "columns": ["element", "x", "y", "height_Å"], "atoms": [["Re", 0.9894, 0.7871, -0.01], ["Re", 0.0106, 0.2129, 0.01], ["Tc", 0.5619, 0.812, -0.048], ["Tc", 0.4381, 0.188, 0.048], ["S", 0.8547, 0.9395, -1.731], ["S", 0.3176, 0.8967, -1.549], ["S", 0.3505, 0.4326, -1.348], ["S", 0.8163, 0.4046, -1.194], ["S", 0.1837, 0.5954, 1.194], ["S", 0.6495, 0.5674, 1.348], ["S", 0.6824, 0.1033, 1.549], ["S", 0.1453, 0.0605, 1.731]], "relaxed_in": "r²SCAN+rVV10"}, "bulk_crystal": {"cell": {"a": 6.366, "b": 6.46, "c": 6.428, "alpha": 91.49, "beta": 105.01, "gamma": 118.9}, "sites": [["Re", "2i", 0.0113, 0.2132, 0.0016], ["Tc", "2i", 0.4405, 0.1892, 0.0065], ["S", "2i", 0.2263, 0.8448, 0.7469], ["S", "2i", 0.2475, 0.1166, 0.2827], ["S", "2i", 0.2537, 0.6338, 0.1962], ["S", "2i", 0.2714, 0.3897, 0.7794]], "relaxed_in": "r²SCAN+rVV10", "starting_structure": "a calculated one from the Open Quantum Materials Database"}}, "ground_state": {"method": "r²SCAN+rVV10", "program": "dft", "energy_above_hull_meV_per_atom": 0, "magnetic_order": "none"}, "notes_on_the_results": {"notes": ["The layer's gap comes out indirect, with its valence top at a point near k = (0.19, 0.04) and its conduction bottom at Γ, but by under 0.1 eV, too little for the method to settle.", "In HSE06, by the DFT code, at the same positions and without spin–orbit coupling, the layer's gap is 1.91 eV, direct or nearly so. The crystal's gap in HSE06 is 1.55 eV.", "In the DFT code's r²SCAN+rVV10, the layer's gap is 1.35 eV with spin–orbit coupling and 1.39 eV without.", "The remaining notes are on the crystal's structure and ground state.", "At its size, the gap in r²SCAN+rVV10 is typically 20 to 40% too narrow, by our tests, and can be under half the real one."]}, "run_times": {"this_property": ["r²SCAN+rVV10 single point, 10 runs (12 atoms, 80 k-points): 4 to 11 s each on 16 vCPUs, summing to 60 s.", "r²SCAN+rVV10 single point, 3 runs (12 atoms, cell with vacuum): from 11 s (12 k-points) to 18 s (16 k-points) on 4 vCPUs (Intel Xeon), summing to 45 s.", "r²SCAN+rVV10 relaxation in a fixed cell, 4 runs (12 atoms, 16 k-points, cell with vacuum, 5 steps): 7 to 9 s each on 16 vCPUs, summing to 32 s.", "r²SCAN+rVV10 single point with band energies, 6 runs (12 atoms, 16 k-points, cell with vacuum): from 8 s (bands at 51 k-points) to 14 s (bands at 75 k-points) on 16 vCPUs (AMD EPYC), summing to 62 s.", "HSE06 single point with band energies (12 atoms, 16 k-points, bands at 3 k-points, cell with vacuum): 19 s on 32 vCPUs (Intel Xeon).", "HSE06 single point with band energies (12 atoms, 80 k-points, bands at 4 k-points): 15 s on 16 vCPUs (AMD EPYC).", "r²SCAN+rVV10+SOC single point with band energies (12 atoms, 12 k-points, bands at 16 k-points, cell with vacuum): 15 s on 16 vCPUs (AMD EPYC).", "Together these used 62 vCPU-minutes."]}}